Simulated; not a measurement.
{"title": "an adsorbed RuO₂Cl taking Cl from the terrace, and leaving as RuO₂Cl₂, on Ru(10-10) with 4 Cl on the cell's terrace", "sort": "a metal adatom's uptake of a ligand, and its desorption", "process": "chemical etching, by neutral molecules or atoms in a vacuum, with no ions, light or solvent", "equation": "*RuO₂Cl + *Cl → RuO₂Cl₂(g)", "notation": "A star marks an atom or group that is bound to the metal, and (g) one molecule in the gas. The adatom is written with every ligand that touches it, whether or not that also touches the terrace.", "surface": "Ru(10-10), with one Ru adatom as *RuO₂Cl, and 4 further Cl on the terrace in each cell (4.4 per nm²). A learned potential relaxed 240 arrangements, and DFT 3 of the lowest that have just those ligands on the adatom, a further Cl near it and a whole terrace. The lowest that kept those ligands and the terrace in DFT is used, and another form may be lower.", "series": [{"series": "A metal's adatom takes a ligand from the terrace and desorbs (the element that it takes: Cl; the atoms of that element that it already has: 1; its other ligands, which are O atoms: 2; the atoms of that element on the cell's terrace: 4)", "what_changes": "the metal and its face", "here": "Ru on Ru(10-10)"}, {"series": "A metal's adatom takes a ligand from the terrace and desorbs (the metal and its face: Ru on Ru(10-10); the atoms of that element that it already has: 1; its other ligands, which are O atoms: 2; the atoms of that element on the cell's terrace: 4)", "what_changes": "the element that it takes", "here": "Cl"}, {"series": "A metal's adatom takes a ligand from the terrace and desorbs (the metal and its face: Ru on Ru(10-10); the element that it takes: Cl; its other ligands, which are O atoms: 2; the atoms of that element on the cell's terrace: 4)", "what_changes": "the atoms of that element that it already has", "here": 1}, {"series": "A metal's adatom takes a ligand from the terrace and desorbs (the metal and its face: Ru on Ru(10-10); the element that it takes: Cl; the atoms of that element that it already has: 1; the atoms of that element on the cell's terrace: 4)", "what_changes": "its other ligands, which are O atoms", "here": 2}, {"series": "A metal's adatom takes a ligand from the terrace and desorbs (the metal and its face: Ru on Ru(10-10); the element that it takes: Cl; the atoms of that element that it already has: 1; its other ligands, which are O atoms: 2)", "what_changes": "the atoms of that element on the cell's terrace", "here": 4}], "method": {"slab": "The slab was cut from the bulk crystal, with 8 atomic layers. The lowest 4 are held at the bulk's places. For this record DFT relaxed all but the 32 held atoms of the slab's 72 (Ru₆₅O₂Cl₅), in a periodic cell of 10.79 by 10.07 Å at 122° (0.92 nm²) that is 22.5 Å high.", "dft": "Plane-wave PAW DFT, with a cutoff of 540 eV (around which the plane waves fade out), a 3×3 mesh of k-points centred on Γ, Gaussian smearing of 0.2 eV and a dipole correction. Each gas is one molecule in a box, at the same cutoff. Structures were converged on r²SCAN+rVV10's own forces, to 0.03 eV/Å unless a doubt says otherwise, by our optimiser, in which a learned potential only chooses the next point. Each energy is then a single point with a search for lower electronic states, magnetic ones included. The values in rev-vdW-DF2 and RPBE are such single points on r²SCAN+rVV10's structures, and not those methods' own minima or saddles. RPBE has no dispersion term, so can put a state that dispersion binds, as it does a large adsorbed molecule, far too high.", "search": "Paths were searched with the potential PET-MAD (PET-MAD-S 1.6, learned from r²SCAN without spin), with D3(BJ) added. From 4 choices of reacting atoms it relaxed 440 poses with the bonds half made, tried to climb from 20 of them to saddles, and drove the bonds from 40 other starts, and found 57 paths, repeats included. The choices were of these sorts: with Cl pulled along the terrace; with Cl pulled off the terrace. 9 of the lowest paths were then tried in DFT. The record gives the lowest, preferring those without side reactions. Each saddle has a negative curvature in DFT, and was followed down on both sides. A lower path, or another reaction altogether, may exist. Beside those counts, a second search from 53 new starts, with another learned potential, offered DFT three further paths. The path leaves out a move of over 1 Å on the terrace. So a learned potential tried 147 hops, turns and uptakes, in search of a whole route, with any minima that the terrace's symmetry or an exchange of like atoms relates taken as one. DFT sized 1 route, by a few steps of relaxation at new minima, and across the proposed modes of new saddles.", "zero_point_terms": "They are harmonic, from the vibrations of 14 atoms at and around the reacting bonds, with all the others held.", "warnings": "The optimiser's points go through the program's interface for dynamics, which can warn of a trajectory's energy whenever the search jumps to an unrelated structure. A real change of electronic state at a given structure shows against its single point, and is then listed as a doubt."}, "known_errors": ["This sort of step hasn't been checked against measurements. In a related check of 14 measured bonds of H, O, Cl and I atoms to metals, r²SCAN+rVV10 overbound by a mean 12% (28% in the four with a halogen), where RPBE erred by 5%.", "In 25 such steps whose site and path were searched again, from other seeds and harder, the barrier moved by a mean 0.09 eV (16%). It fell by 0.1 to 0.2 eV in four, and rose by 0.1 to 0.5 eV in six. ", "Energies are electronic ones, extrapolated to no smearing, with no zero-point, thermal or entropy terms and no spin–orbit coupling. They hold for this slab and coverage, and the slab's size wasn't varied for this case.", "The adatom stands for one that a step edge, an ion or earlier etching has supplied, and the cost of making it isn't included. Real metals often etch through a thicker reacted layer, or as dimers and trimers, which weren't calculated."], "doubts": ["Some of these results are doubtful; see the notes after them."], "reacting_bonds": {"mechanism_searched": "The adatom binds one more Cl, which may also stay bound to the terrace. The path ends at the adsorbed RuO₂Cl₂, if that has a minimum, and the desorption is then given only as an energy.", "bonds_to_form": ["Ru65–Cl69"], "bonds_free_to_break_or_stay": ["Ru58–Cl69", "Ru52–Cl69"]}, "outcome": "One saddle was found on the path. The step's largest rise is from the surface before the step to the products apart. The barrier's saddle is that of the approach across the terrace, with the new bond's atoms still 3.4 Å apart. At the path's end the new ligand is on 1 terrace atom.", "values": [{"quantity": "barrier", "definition": "The energy of the saddle less that of the surface before the step. The path itself starts 0.16 eV above the latter, and no saddle between those two was converged.", "eV": {"r²SCAN+rVV10": 0.23, "rev-vdW-DF2": 0.23, "RPBE": 0.2}, "agreement": "The slab's 2 methods with dispersion span 0.00 eV, or 0% of r²SCAN+rVV10's value.", "zero_point_term_to_add_eV": {"r²SCAN+rVV10": -0.02}}, {"quantity": "reverse barrier", "definition": "The energy of the saddle less that of the path's end.", "eV": {"r²SCAN+rVV10": 0.12, "rev-vdW-DF2": 0.13, "RPBE": 0.08}, "agreement": "The slab's 2 methods with dispersion span 0.01 eV, or 8% of r²SCAN+rVV10's value.", "zero_point_term_to_add_eV": {"r²SCAN+rVV10": -0.01}}, {"quantity": "largest rise", "definition": "Each method's own largest rise from one state to a later one, between the reactants and the products, among the states that it calculated. In r²SCAN+rVV10 it's from the surface before the step to the products apart.", "eV": {"r²SCAN+rVV10": 7.2, "rev-vdW-DF2": 6.48, "RPBE": 3.88}, "agreement": "The slab's 2 methods with dispersion span 0.72 eV, or 10% of r²SCAN+rVV10's value.", "zero_point_term_to_add_eV": {"r²SCAN+rVV10": -0.03}}, {"quantity": "reaction energy", "definition": "The energy of the products apart less that of the surface before the step. It's negative where the step releases energy. The surface after is the lowest of 3 relaxed forms.", "eV": {"r²SCAN+rVV10": 7.2, "rev-vdW-DF2": 6.48, "RPBE": 3.88}, "agreement": "The slab's 2 methods with dispersion agree on the sign, and span 0.72 eV, or 10% of r²SCAN+rVV10's value. RPBE, without dispersion, has the same sign as r²SCAN+rVV10.", "zero_point_term_to_add_eV": {"r²SCAN+rVV10": -0.03}}, {"quantity": "reaction energy before anything leaves", "definition": "The energy of the path's end less that of the surface before the step. The path's end may not be the adsorbed product's lowest form.", "eV": {"r²SCAN+rVV10": 0.11, "rev-vdW-DF2": 0.1, "RPBE": 0.12}, "agreement": "The slab's 2 methods with dispersion agree on the sign, and span 0.01 eV, or 9% of r²SCAN+rVV10's value. RPBE, without dispersion, has the same sign as r²SCAN+rVV10.", "zero_point_term_to_add_eV": {"r²SCAN+rVV10": -0.01}}, {"quantity": "desorption energy of what leaves", "definition": "The energy of the products apart less that of the path's end. It includes the surface's relaxation afterwards, and no barrier to it was searched for. The path's end may not be the adsorbed product's lowest form.", "eV": {"r²SCAN+rVV10": 7.09, "rev-vdW-DF2": 6.38, "RPBE": 3.76}, "agreement": "The slab's 2 methods with dispersion agree on the sign, and span 0.71 eV, or 10% of r²SCAN+rVV10's value. RPBE, without dispersion, has the same sign as r²SCAN+rVV10.", "zero_point_term_to_add_eV": {"r²SCAN+rVV10": -0.02}}], "rate_constants": {"about": "log₁₀ of rates in s⁻¹ over one saddle at one site, by harmonic transition-state theory. Each takes its method's energies, and r²SCAN+rVV10's quantum vibrations of the atoms that the zero-point terms cover, with those under 50 cm⁻¹ raised to that. The spread is that of the methods with dispersion. It isn't the whole error, since tunnelling, other paths, anharmonic motion and the other atoms' entropy are left out. None is given where a barrier is too low for the theory, or from a molecule that the method binds by under 3kT. They haven't been checked against measurements, and aren't rates of growth or etching.", "tables": [{"of": "From the surface before the step over the saddle. The products lie above this saddle, so the whole step can be far slower.", "rates": [{"celsius": 25, "log10_per_second": {"r²SCAN+rVV10": 9.2, "rev-vdW-DF2": 9.2, "RPBE": 9.7}, "spread_in_decades": 0.0}, {"celsius": 250, "log10_per_second": {"r²SCAN+rVV10": 10.8, "rev-vdW-DF2": 10.8, "RPBE": 11.1}, "spread_in_decades": 0.0}, {"celsius": 600, "log10_per_second": {"r²SCAN+rVV10": 11.7, "rev-vdW-DF2": 11.7, "RPBE": 11.9}, "spread_in_decades": 0.0}]}, {"of": "Backwards from the path's end over the saddle.", "rates": [{"celsius": 25, "log10_per_second": {"r²SCAN+rVV10": 10.6, "rev-vdW-DF2": 10.5, "RPBE": 11.3}, "spread_in_decades": 0.1}, {"celsius": 250, "log10_per_second": {"r²SCAN+rVV10": 11.4, "rev-vdW-DF2": 11.4, "RPBE": 11.9}, "spread_in_decades": 0.0}, {"celsius": 600, "log10_per_second": {"r²SCAN+rVV10": 11.9, "rev-vdW-DF2": 11.9, "RPBE": 12.2}, "spread_in_decades": 0.0}]}]}, "notes": ["In the surface after the step the other adsorbed Cl atoms are in the lowest arrangement that was relaxed for this record, so the energies to the gas include their rearranging.", "A separate search found no form of the adsorbed product that lies more than 0.05 eV below the path's end in r²SCAN+rVV10.", "In rev-vdW-DF2 the atoms' moments differ much from r²SCAN+rVV10's in the surface before the step, the saddle, the path's end and the surface after the step.", "In RPBE the atoms' moments differ much from r²SCAN+rVV10's in the surface before the step, the saddle, the path's end and the surface after the step."], "states": {"about": "All of these are r²SCAN+rVV10's, unless a key names another method. An atom's number is its place in the cell, and a bonded neighbour is any atom within about 1.3 times the sum of the covalent radii, which at a saddle can be a mere contact. Energies count from the surface before the step, with any arriving gas far away. An imaginary wavenumber is from DFT's curvature along a direction that the optimiser's model gave, so its size is a lower limit. Atoms' moments are Hirshfeld's. Where a molecule has no bound empty level, its LUMO is a state of its box. A d band's centre is taken from 10 eV below the Fermi level to 5 eV above. The dipole is the whole cell's, and is positive where its positive end is on top.", "in_order": [{"state": "the surface before the step", "is": "a minimum", "energy_eV": 0.0, "lengths_Å": {"Ru65–Cl69": 4.01, "Ru58–Cl69": 2.41, "Ru52–Cl69": 2.45}, "bonded_neighbours_Å": {"Ru52": "Cl69 2.45, 10 Ru at 2.61 to 2.72", "Ru58": "Cl69 2.41, Cl70 2.46, 8 Ru at 2.60 to 2.75", "Ru65": "O66 2.00, O67 2.02, Ru55 2.50, Ru61 2.51, Ru60 2.54, Ru53 2.62, Cl68 2.57", "Cl69": "Ru58 2.41, Ru52 2.45, Ru60 2.62"}, "bader_charges_e": {"Ru52": 0.13, "Ru58": 0.24, "Ru65": 0.72, "Cl69": -0.45}, "moments_muB": {"cell": 0.6, "Ru52": 0.01, "Ru58": -0.06, "Ru65": 0.06, "Cl69": 0.0}, "work_function_eV": 5.2, "d_band_centres_from_the_fermi_level_eV": {"Ru52": -2.07, "Ru58": -2.0, "Ru65": -1.51}, "cell's_moment_by_method_muB": {"r²SCAN+rVV10": 0.6, "rev-vdW-DF2": 0.0, "RPBE": 0.0}, "dipole_e_Å": -0.16}, {"state": "the path's start", "is": "a minimum", "energy_eV": 0.16, "lengths_Å": {"Ru65–Cl69": 3.92, "Ru58–Cl69": 2.39, "Ru52–Cl69": 2.5}, "other_bonds_since_the_reactants": "Ru49–Cl70 and Ru57–Cl70 formed, and Ru58–Cl70 parted"}, {"state": "the saddle", "is": "a saddle", "energy_eV": 0.23, "lengths_Å": {"Ru65–Cl69": 3.36, "Ru58–Cl69": 2.37, "Ru52–Cl69": 3.18}, "angles_deg": {"Ru58–Cl69–Ru65": 84, "Ru52–Cl69–Ru65": 103}, "imaginary_wavenumber_per_cm": 29, "bonded_neighbours_Å": {"Ru52": "10 Ru at 2.58 to 2.71", "Ru58": "Cl69 2.37, 8 Ru at 2.59 to 2.71", "Ru65": "O66 2.01, O67 2.02, Ru55 2.49, Ru61 2.51, Ru60 2.57, Ru53 2.61, Cl68 2.56", "Cl69": "Ru58 2.37, Ru60 2.50"}, "bader_charges_e": {"Ru52": 0.06, "Ru58": 0.17, "Ru65": 0.76, "Cl69": -0.47}, "moments_muB": {"cell": 0.97, "Ru52": 0.12, "Ru58": 0.54, "Ru65": 0.39, "Cl69": 0.04}, "work_function_eV": 5.26, "dipole_e_Å": -0.2, "other_bonds_since_the_reactants": "Ru49–Cl70 and Ru57–Cl70 formed, and Ru58–Cl70 parted"}, {"state": "the path's end", "is": "a minimum", "energy_eV": 0.11, "lengths_Å": {"Ru65–Cl69": 2.5, "Ru58–Cl69": 2.39, "Ru52–Cl69": 4.17}, "bonded_neighbours_Å": {"Ru52": "10 Ru at 2.58 to 2.72", "Ru58": "Cl69 2.39, 8 Ru at 2.58 to 2.73", "Ru65": "O67 2.04, O66 2.04, Cl68 2.50, Cl69 2.50, Ru61 2.58, Ru60 2.59, Ru53 2.60, Ru55 2.60", "Cl69": "Ru58 2.39, Ru65 2.50"}, "bader_charges_e": {"Ru52": 0.01, "Ru58": 0.15, "Ru65": 0.84, "Cl69": -0.47}, "moments_muB": {"cell": 0.68, "Ru52": -0.04, "Ru58": -0.35, "Ru65": 0.6, "Cl69": 0.02}, "work_function_eV": 5.25, "dipole_e_Å": -0.19, "other_bonds_since_the_reactants": "Ru49–Cl70 and Ru57–Cl70 formed, and Ru58–Cl70 parted"}, {"state": "the surface after the step", "is": "a minimum", "bonded_neighbours_Å": {"Ru52": "10 Ru at 2.61 to 2.70", "Ru58": "Cl72 2.39, 8 Ru at 2.62 to 2.72"}, "bader_charges_e": {"Ru52": 0.0, "Ru58": 0.13}, "moments_muB": {"cell": 0.0, "Ru52": 0.01, "Ru58": -0.45}, "work_function_eV": 5.38, "cell's_moment_by_method_muB": {"r²SCAN+rVV10": 0.0, "rev-vdW-DF2": 0.0, "RPBE": 0.0}, "dipole_e_Å": -0.25}, {"state": "the leaving gas", "is": "a molecule of RuO₂Cl₂", "lengths_Å": {"Ru65–Cl69": 2.22}, "bonded_neighbours_Å": {"Ru65": "O66 1.67, O67 1.67, Cl69 2.22, Cl68 2.22", "Cl69": "Ru65 2.22"}, "bader_charges_e": {"Ru65": 1.86, "Cl69": -0.33}, "homo_lumo_gap_eV": {"r²SCAN+rVV10": 1.12}}]}, "structures": {"about": "Positions in Å of the reacting groups and the atoms that hold them, with the vacuum along +z. The minima and saddles are r²SCAN+rVV10's. The slab is periodic in its plane, so two bonded atoms may be printed a cell apart.", "the path's start": "Ru52 -1.36 1.05 13.03; Ru53 -1.34 5.30 12.98; Ru55 1.34 5.32 12.94; Ru58 -2.68 3.22 13.72; Ru59 -2.62 7.39 13.83; Ru60 -0.03 3.24 13.80; Ru61 0.00 7.47 13.70; Ru62 2.67 3.26 13.84; Ru63 2.64 7.45 13.76; Ru65 0.14 5.40 15.13; O66 1.25 3.75 15.27; O67 -1.10 7.00 15.27; Cl68 2.12 6.79 15.99; Cl69 -1.58 1.89 15.37", "the saddle": "Ru52 -1.36 1.03 12.98; Ru53 -1.34 5.30 12.99; Ru55 1.33 5.32 12.94; Ru58 -2.69 3.17 13.72; Ru59 -2.63 7.39 13.84; Ru60 -0.06 3.21 13.85; Ru61 0.01 7.49 13.71; Ru62 2.66 3.26 13.83; Ru63 2.66 7.48 13.75; Ru65 0.16 5.42 15.13; O66 1.29 3.77 15.25; O67 -1.08 7.01 15.28; Cl68 2.16 6.78 15.97; Cl69 -1.58 2.61 15.73", "the path's end": "Ru52 -1.36 1.07 12.98; Ru53 -1.33 5.29 12.95; Ru55 1.33 5.34 12.95; Ru58 -2.66 3.15 13.75; Ru59 -2.64 7.38 13.83; Ru60 -0.01 3.17 13.74; Ru61 0.01 7.46 13.74; Ru62 2.64 3.25 13.83; Ru63 2.66 7.48 13.75; Ru65 0.00 5.31 15.19; O66 1.16 3.64 15.26; O67 -1.16 6.99 15.27; Cl68 2.00 6.64 15.89; Cl69 -2.00 3.98 15.89"}, "notes_on_the_results": {"doubts": ["In r²SCAN+rVV10 this slab is slightly lower with weak magnetic moments, which are probably an artefact of the functional.", "The program warned of the electronic state or energy of the saddle (changed spin)."]}, "run_times": ["search for an adatom's site with the learned potential PET-MAD and D3(BJ), 2 runs (72 atoms): 716 to 825 s each on 16 vCPUs (AMD EPYC).", "r²SCAN+rVV10 relaxation, with the learned potential PET-MAD choosing the steps, 13 runs (67 to 72 atoms): 120 to 2,683 s each on 16 vCPUs (AMD EPYC, AMD EPYC 9755, Intel Xeon, Intel Xeon 6975P-C).", "r²SCAN+rVV10 single point, with a search for lower electronic states, 16 runs (67 to 72 atoms): 1,429 to 5,474 s each on 16 vCPUs (AMD EPYC, AMD EPYC 9755, Intel Xeon, Intel Xeon 6975P-C).", "r²SCAN+rVV10 relaxations of a molecule in the DFT code, from several shapes and spins (5 atoms): 970 s on 8 vCPUs (AMD EPYC).", "starts for a second search with the learned potential PET-MAD and D3(BJ), 2 runs (72 atoms): 160 to 166 s each on 8 vCPUs (Intel Xeon).", "searches for saddles and their ends with a learned potential, and not DFT, 7 runs (72 atoms): 12 to 41 s each on one shared H100.", "single points on a second search's paths with the learned potential PET-MAD and D3(BJ), 2 runs (72 atoms): 66 to 85 s each on 4 vCPUs (Intel Xeon).", "search for the step's paths with the learned potential PET-MAD and D3(BJ), 2 runs (72 atoms): 503 to 1,148 s each on 16 vCPUs (AMD EPYC, Intel Xeon).", "r²SCAN+rVV10 search for saddles and their ends in the DFT code, with the learned potential PET-MAD choosing the steps (72 atoms): 17,393 s on 16 vCPUs (Intel Xeon).", "relaxations with the learned potential PET-MAD and D3(BJ) (67 atoms): 327 s on 8 vCPUs (Intel Xeon).", "r²SCAN+rVV10 relaxation of a molecule in the DFT code, with the learned potential PET-MAD choosing the steps, 2 runs (5 atoms): 37 to 67 s each on 8 vCPUs (AMD EPYC, AMD EPYC 9755).", "r²SCAN+rVV10 single point of a molecule in the DFT code, with a search for lower electronic states, 2 runs (5 atoms): 94 to 107 s each on 8 vCPUs (AMD EPYC, AMD EPYC 9755).", "rev-vdW-DF2 single point of a molecule in the DFT code, with a search for lower electronic states (5 atoms): 85 s on 8 vCPUs (AMD EPYC 9755).", "RPBE single point of a molecule in the DFT code, with a search for lower electronic states (5 atoms): 31 s on 8 vCPUs (AMD EPYC 9755).", "rev-vdW-DF2 single point, with a search for lower electronic states, 2 runs (72 atoms): 425 to 551 s each on 16 vCPUs (Intel Xeon 6975P-C, Intel Xeon Platinum 8488C).", "RPBE single point, with a search for lower electronic states, 2 runs (72 atoms): 472 to 530 s each on 16 vCPUs (AMD EPYC 9755, Intel Xeon 6975P-C).", "rev-vdW-DF2 single points on 3 structures in the DFT code, with a search for lower electronic states (72 atoms): 2,234 s on 16 vCPUs (Intel Xeon Platinum 8488C).", "RPBE single points on 3 structures in the DFT code, with a search for lower electronic states (72 atoms): 1,246 s on 16 vCPUs (Intel Xeon 6975P-C).", "r²SCAN+rVV10 force constants by finite differences in the DFT code, 4 runs (67 to 72 atoms): 6,479 to 8,296 s each on 16 vCPUs (Intel Xeon 6975P-C).", "r²SCAN+rVV10 force constants by finite differences in the DFT code (5 atoms): 179 s on 8 vCPUs (AMD EPYC 9755).", "relaxations with a learned potential, and not DFT (72 atoms): 1 s on one shared H100.", "r²SCAN+rVV10 rough relaxation of a proposed saddle across its mode in the DFT code, with the learned potential PET-MAD choosing the steps (72 atoms): 1,772 s on 16 vCPUs (AMD EPYC 9755)."]}